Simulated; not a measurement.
{"formula": "FeSnF4", "space_group": "P-1", "property": "surface energy and band edges", "of": {"face": "(1 0 1)", "terminations": ["F, with Fe at 0.48 Å beneath it as cut", "SnF, with F at 0.44 Å beneath it as cut"]}, "method": {"name": "r²SCAN+U (U = 2.5 eV on Fe) on a slab, with HSE06 for the band edges that are marked so", "program": "dft", "known_error": "Magnets with a gap are untested, and on ten faces of other crystals ionisation energies were on average 0.8 eV too low in r²SCAN and 0.4 eV off in HSE06, and up to 1.7 and 1.1 too low. No slab in those tests had a U."}, "notes": ["The slab was started in the crystal's magnetic order, and no other was tried at the face.", "The moments are sizes, for each element's outermost atoms, however deep those lie. Each is within a sphere whose radius is about 0.4 of its atom's shortest bond, so a change in that bond at the face changes the value by that alone.", "The cut breaks 8.3 Fe–F (2.11 to 2.15 Å) bonds per nm², besides 8.3 Sn–F (2.56 to 2.81 Å) contacts, for the two new faces together.", "The slab's two sides differ, so its energy and stress are their means, and any pair of numbers is in the order of the terminations.", "In the slab's middle, the orbitals that have a U started from the crystal's own filling. Near its faces they went on from a thinner slab's, which had started from that too. The free atoms were slightly shaken. The outer ions' other fillings weren't searched, and one may lie lower.", "The slab is bare and stoichiometric. A learned potential (PET-OMat) chose its cut and starting positions, from which r²SCAN+U relaxed it, with its middle held. A reconstruction may have been missed.", "The values leave out spin–orbit coupling.", "The remaining notes are on the crystal's structure and ground state.", "In our tests on five chlorides and bromides, the gap in r²SCAN with a U was up to 1.5 eV too narrow. We have tested no fluoride, whose gap may be several eV too narrow.", "r²SCAN+U can choose the wrong magnetic order, or give one to a crystal that really has none."], "caution": "Some of these results are doubtful; see the notes after them.", "structure": {"cell": {"a": 5.11, "b": 5.433, "c": 6.808, "alpha": 71.26, "beta": 69.96, "gamma": 89.39}, "sites": [["Fe", "1a", 0, 0, 0], ["Fe", "1e", 0.5, 0.5, 0], ["Sn", "2i", 0.2339, 0.7371, 0.5365], ["F", "2i", 0.017, 0.9805, 0.3141], ["F", "2i", 0.1756, 0.4656, 0.3169], ["F", "2i", 0.2311, 0.349, 0.873], ["F", "2i", 0.3699, 0.8368, 0.8727]], "relaxed_in": "r²SCAN+U (U = 2.5 eV on Fe)", "starting_structure": "a calculated one from the Alexandria database", "slab": {"atoms": 120, "thickness_A": 23.2, "surface_cell": {"a": 5.43, "b": 13.33, "gamma": 95.0}}}, "values": {"mean_surface_energy_J_per_m2": 0.35, "ionisation_energy_eV": [5.35, 4.86], "electron_affinity_eV": [2.85, 2.35], "ionisation_energy_hse06_eV": [5.55, 5.03], "electron_affinity_hse06_eV": [2.52, 2.01], "mean_tensile_surface_stress_averaged_over_directions_N_per_m": 0.1, "outer_atoms_move_out_from_slab_middle_A": [{"F": -0.21}, {"Sn": -0.01, "F": -0.02}], "moment_within_spheres_of_topmost_atoms_μB": [{"Fe": 3.35}, {"Fe": 3.38}], "their_moment_within_spheres_in_the_crystal_μB": [{"Fe": 3.45}, {"Fe": 3.42}]}, "ground_state": {"method": "r²SCAN+U", "program": "dft", "energy_above_hull_meV_per_atom": 19, "magnetic_order": "antiferromagnetic"}, "notes_on_the_results": {"notes": ["Relaxing forms new Sn–F bonds of 2.20 Å in place of severed ones.", "In HSE06 the crystal and the slab may have their open shells in different states, so its band edges are less sure.", "Another cut of this face gives 0.35 J/m²."]}, "run_times": {"this_property": ["The learned potential PET-OMat, first guess at the structure, which DFT may not use (24 atoms): 9 s on 4 vCPUs (AMD EPYC).", "The learned potential PET-OMat, screening and relaxations of candidate slabs, 4 runs: from 2.3 min (at most 96 atoms, 1 face) to 7.2 min (at most 96 atoms, 14 faces) on 16 vCPUs, summing to 17 min.", "r²SCAN+U relaxation in a fixed cell, 13 runs (spin-polarised): from 35 s (24 atoms, 48 k-points, 6 steps) to 18 min (72 atoms, 6 k-points, cell with vacuum, 8 steps) on 16 vCPUs, summing to 80 min.", "r²SCAN+U single point, 20 runs (spin-polarised): from 12 s (24 atoms, 48 k-points) to 7.5 min (120 atoms, 8 k-points, cell with vacuum) on 16 vCPUs, summing to 36 min.", "r²SCAN+U single point with band energies, 6 runs (spin-polarised): from 10 s (24 atoms, 24 k-points, bands at 1 k-point) to 19 min (120 atoms, 8 k-points, bands at 22 k-points, cell with vacuum) on 16 vCPUs, summing to 41 min.", "HSE06 single point with band energies (24 atoms, 24 k-points, bands at 3 k-points, spin-polarised): 41 s on 16 vCPUs (AMD EPYC).", "HSE06 single point, 4 runs (spin-polarised, cell with vacuum): from 16 min (24 atoms, 9 k-points) to 3.3 h (72 atoms, 3 k-points) on 16 vCPUs, summing to 7.2 h.", "HSE06 single point (72 atoms, 3 k-points, spin-polarised, cell with vacuum): 77 min on 32 vCPUs (AMD EPYC).", "HSE06 single point, with its SCF unconverged, 3 runs (72 atoms, 3 k-points, spin-polarised, cell with vacuum): 9.0 to 11 min each on 16 vCPUs (AMD EPYC), summing to 29 min.", "HSE06 single point, with its SCF unconverged (72 atoms, 3 k-points, spin-polarised, cell with vacuum): 12 min on 32 vCPUs (AMD EPYC).", "Together these used 218 vCPU-hours.", "These runs were for 5 cuts of its faces together."]}}